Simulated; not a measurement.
{"material": "ZrS₃ on WSe₂", "family": "stacked monolayers of unlike semiconductors", "design": {"first": "WSe2", "second": "ZrS3"}, "what": "The band offsets of one monolayer on another. The barrier for an electron is the second sheet's conduction edge less the first's, and for a hole the first's valence edge less the second's. Where a sheet's two faces are of different elements, the one named last faces the other sheet. A polar sheet's free structure may be given either way up. No sheet's stability was tested. Structures are Cartesian, in Å.", "method": "Each free sheet is relaxed in r²SCAN+rVV10 within its structure type, after a rough relaxation in PBEsol. Its band edges against the vacuum are HSE06's, with r²SCAN's shift by spin–orbit coupling. A slightly strained common cell, relaxed in r²SCAN+rVV10, adds the dipole that joining makes. It stands for a twisted or incommensurate stack, on which the spacing and binding depend. The sheets' mixing of states and screening of each other are left out, as are excitons, and an alloy is one ordered cell. All is in VASP, without spin polarisation.", "check_against_measurements": {"summary": "No barrier for electrons was scored against a measurement in this family. Five between dichalcogenides of Mo, W or Pt were missed by 0.07 eV on average (Baranowski 2017, Li 2021, Catanzaro 2023, Zhao 2024, Zhang 2025). The one that was found for another sheet, from MoS₂ into BN, is converted from two measurements for holes that disagree (Xing 2020, Huberich 2026), and the calculation is 1.3 eV under their mean. The barrier for holes failed its check, mostly through doubtful measurements that it missed by up to 2.8 eV, as from WSe₂ into SnS₂ (Zribi 2019). It was 0.4 to 0.5 eV too small into BN from three dichalcogenides (Ulstrup 2019, Sushko 2020, Magorrian 2022), and 0.4 too large from MoSe₂ into PbI₂ (Xiao 2020). From WS₂ into GaS it is 0.97 eV, against 0.58 for stoichiometric GaS and 0.92 for a sulphur-poor film (Lu 2021). The least change below is a guess from those misses. No binding energy was checked.", "properties": {"barrier for electrons": {"bar": "unchecked", "least_change_taken_as_resolved": "0.6 eV"}}, "failed": {"barrier for holes": "an error in a change of 1.12 eV, against a bar of 0.35 and 1.07 for predicting no change, mostly through three doubtful measurements among nine"}}, "first": {"name": "WSe2", "formula": "WSe2", "structure_type": "trigonal prisms, like MoS₂", "edges_against_the_facing_vacuum_eV": {"r2SCAN": {"valence": -5.308, "conduction": -3.622}, "HSE06": {"valence": -5.493, "conduction": -3.472}, "HSE06_with_spin_orbit_shift": {"valence": -5.248, "conduction": -3.527}}, "edges_in_this_cell's_zone": ["K", "K"], "gap_eV": 1.72, "least_direct_gap_eV": 1.72, "vacuum_rise_from_far_to_facing_side_eV": -0.0, "before_relaxing": {"symbols": ["Se", "W", "Se"], "cell": [[3.3667, 0.0, 0.0], [-1.68335, 2.915648, 0.0], [0.0, 0.0, 17.362545]], "positions": [[-0.0, 1.943765, 7.0], [0.0, 0.0, 8.681272], [-0.0, 1.943765, 10.362545]]}, "relaxed": {"symbols": ["Se", "W", "Se"], "cell": [[3.304491, 0.0, 0.0], [-1.652245, 2.861773, 0.0], [0.0, 0.0, 17.333978]], "positions": [[-0.0, 1.907849, 7.0], [-0.0, 0.0, 8.666989], [-0.0, 1.907849, 10.333978]]}}, "second": {"name": "ZrS3", "formula": "ZrS3", "structure_type": "chains of trigonal prisms, like ZrSe₃", "edges_against_the_facing_vacuum_eV": {"r2SCAN": {"valence": -6.283, "conduction": -4.78}, "HSE06": {"valence": -6.617, "conduction": -4.6}, "HSE06_with_spin_orbit_shift": {"valence": -6.613, "conduction": -4.6}}, "edges_in_this_cell's_zone": ["0.24 Å⁻¹ from Γ", "Γ"], "gap_eV": 2.013, "least_direct_gap_eV": 2.033, "vacuum_rise_from_far_to_facing_side_eV": -0.0, "before_relaxing": {"symbols": ["Zr", "Zr", "S", "S", "S", "S", "S", "S"], "cell": [[3.676942, 0.0, 0.0], [0.0, 5.219255, 0.0], [0.0, 0.0, 19.914611]], "positions": [[2.757707, 0.743109, 11.330891], [0.919236, 3.323566, 8.58372], [0.919236, 4.903999, 12.865038], [0.919236, 0.728393, 9.471279], [2.757707, 3.338282, 10.443332], [0.919236, 1.761316, 12.914611], [2.757707, 2.305359, 7.0], [2.757707, 4.381931, 7.049573]]}, "relaxed": {"symbols": ["Zr", "Zr", "S", "S", "S", "S", "S", "S"], "cell": [[3.635424, 0.0, 0.0], [0.0, 5.155382, 0.0], [0.0, 0.0, 19.916545]], "positions": [[2.726569, 0.718008, 11.340712], [0.908857, 3.298899, 8.575833], [0.908857, 4.837023, 12.907882], [0.908857, 0.720564, 9.472277], [2.726569, 3.296344, 10.444268], [0.908857, 1.74495, 12.916545], [2.726569, 2.271957, 7.0], [2.726569, 4.335267, 7.008663]]}}, "alignment": "type II, with electrons in ZrS₃ and holes in WSe₂, 0.66 eV apart", "barriers_from_first_into_second_eV": {"electron": -1.062, "hole": 1.355}, "stack": {"principal_strains": [[0.0116, -0.0156], [0.0164, -0.0112]], "spacing_A": 3.479, "rigid_binding_meV_per_A2": 17.28, "rise_of_second_sheet_by_the_dipole_eV": 0.01, "before_relaxing": {"symbols": ["Se", "W", "Se", "Se", "W", "Se", "Se", "W", "Se", "Se", "W", "Se", "Se", "W", "Se", "Se", "W", "Se", "Se", "W", "Se", "Se", "W", "Se", "Se", "W", "Se", "Se", "W", "Se", "Se", "W", "Se", "Se", "W", "Se", "Se", "W", "Se", "Se", "W", "Se", "Se", "W", "Se", "Se", "W", "Se", "Zr", "Zr", "S", "S", "S", "S", "S", "S", "Zr", "Zr", "S", "S", "S", "S", "S", "S", "Zr", "Zr", "S", "S", "S", "S", "S", "S", "Zr", "Zr", "S", "S", "S", "S", "S", "S", "Zr", "Zr", "S", "S", "S", "S", "S", "S", "Zr", "Zr", "S", "S", "S", "S", "S", "S", "Zr", "Zr", "S", "S", "S", "S", "S", "S", "Zr", "Zr", "S", "S", "S", "S", "S", "S"], "cell": [[8.828387, 0.0, 0.0], [-2.758601, 17.067478, 0.0], [0.0, 0.0, 26.589523]], "positions": [[5.621261, 3.911296, 7.0], [6.862776, 5.333587, 8.666989], [5.621261, 3.911296, 10.333978], [5.034951, 0.711144, 7.0], [6.276465, 2.133435, 8.666989], [5.034951, 0.711144, 10.333978], [4.241961, 12.445035, 7.0], [5.483475, 13.867326, 8.666989], [4.241961, 12.445035, 10.333978], [3.65565, 9.244883, 7.0], [4.897165, 10.667173, 8.666989], [3.65565, 9.244883, 10.333978], [3.06934, 6.044731, 7.0], [4.310854, 7.467021, 8.666989], [3.06934, 6.044731, 10.333978], [2.483029, 2.844579, 7.0], [3.724543, 4.266869, 8.666989], [2.483029, 2.844579, 10.333978], [-0.861883, 16.711905, 7.0], [3.138233, 1.066717, 8.666989], [-0.861883, 16.711905, 10.333978], [1.690039, 14.57847, 7.0], [2.931554, 16.00076, 8.666989], [1.690039, 14.57847, 10.333978], [1.103729, 11.378318, 7.0], [2.345243, 12.800608, 8.666989], [1.103729, 11.378318, 10.333978], [0.517418, 8.178166, 7.0], [1.758932, 9.600456, 8.666989], [0.517418, 8.178166, 10.333978], [-0.068893, 4.978014, 7.0], [1.172621, 6.400304, 8.666989], [-0.068893, 4.978014, 10.333978], [8.173183, 1.777862, 7.0], [0.586311, 3.200152, 8.666989], [8.173183, 1.777862, 10.333978], [4.828272, 15.645187, 7.0], [0.0, 0.0, 8.666989], [4.828272, 15.645187, 10.333978], [-1.448193, 13.511753, 7.0], [-0.206679, 14.934043, 8.666989], [-1.448193, 13.511753, 10.333978], [6.793883, 10.311601, 7.0], [-0.79299, 11.733891, 8.666989], [6.793883, 10.311601, 10.333978], [6.207572, 7.111449, 7.0], [-1.3793, 8.533739, 8.666989], [6.207572, 7.111449, 10.333978], [1.59304, 12.909705, 15.248811], [4.526122, 11.840339, 18.01369], [5.390375, 10.567305, 13.681641], [3.077387, 13.974306, 17.117246], [3.041776, 10.775736, 16.145255], [3.652977, 13.12647, 13.672978], [2.466186, 11.623573, 19.589523], [3.625535, 9.915868, 19.58086], [4.489787, 8.642835, 15.248811], [7.422869, 7.573469, 18.01369], [-0.541265, 6.300436, 13.681641], [5.974133, 9.707437, 17.117246], [5.938523, 6.508867, 16.145255], [6.549724, 8.8596, 13.672978], [5.362932, 7.356704, 19.589523], [6.522281, 5.648998, 19.58086], [-1.37278, 10.77627, 15.248811], [1.560302, 9.706904, 18.01369], [2.424555, 8.43387, 13.681641], [0.111567, 11.840872, 17.117246], [0.075956, 8.642301, 16.145255], [0.687157, 10.993035, 13.672978], [-0.499634, 9.490139, 19.589523], [0.659715, 7.782433, 19.58086], [1.523967, 6.5094, 15.248811], [4.457049, 5.440035, 18.01369], [5.321302, 4.167001, 13.681641], [3.008313, 7.574002, 17.117246], [2.972703, 4.375432, 16.145255], [3.583904, 6.726166, 13.672978], [2.397112, 5.223269, 19.589523], [3.556461, 3.515564, 19.58086], [4.420714, 2.242531, 15.248811], [7.353796, 1.173165, 18.01369], [5.459448, 16.967609, 13.681641], [5.90506, 3.307133, 17.117246], [3.110849, 17.17604, 16.145255], [6.48065, 2.459296, 13.672978], [5.293859, 0.9564, 19.589523], [3.694608, 16.316172, 19.58086], [7.386534, 4.375966, 15.248811], [1.491229, 3.3066, 18.01369], [2.355482, 2.033566, 13.681641], [0.042493, 5.440568, 17.117246], [0.006883, 2.241997, 16.145255], [0.618084, 4.592731, 13.672978], [8.259679, 3.089835, 19.589523], [0.590641, 1.382129, 19.58086], [-1.303707, 17.176574, 15.248811], [1.629375, 16.107208, 18.01369], [2.493628, 14.834175, 13.681641], [2.93924, 1.173698, 17.117246], [0.145029, 15.042605, 16.145255], [3.514831, 0.325862, 13.672978], [-0.430561, 15.890443, 19.589523], [0.728788, 14.182737, 19.58086], [4.55886, 15.043139, 15.248811], [-1.336445, 13.973773, 18.01369], [-0.472192, 12.70074, 13.681641], [6.043207, 16.107741, 17.117246], [6.007596, 12.909171, 16.145255], [6.618797, 15.259905, 13.672978], [5.432006, 13.757008, 19.589523], [6.591355, 12.049303, 19.58086]]}, "relaxed": {"symbols": ["Se", "W", "Se", "Se", "W", "Se", "Se", "W", "Se", "Se", "W", "Se", "Se", "W", "Se", "Se", "W", "Se", "Se", "W", "Se", "Se", "W", "Se", "Se", "W", "Se", "Se", "W", "Se", "Se", "W", "Se", "Se", "W", "Se", "Se", "W", "Se", "Se", "W", "Se", "Se", "W", "Se", "Se", "W", "Se", "Zr", "Zr", "S", "S", "S", "S", "S", "S", "Zr", "Zr", "S", "S", "S", "S", "S", "S", "Zr", "Zr", "S", "S", "S", "S", "S", "S", "Zr", "Zr", "S", "S", "S", "S", "S", "S", "Zr", "Zr", "S", "S", "S", "S", "S", "S", "Zr", "Zr", "S", "S", "S", "S", "S", "S", "Zr", "Zr", "S", "S", "S", "S", "S", "S", "Zr", "Zr", "S", "S", "S", "S", "S", "S"], "cell": [[8.828387, 0.0, 0.0], [-2.758601, 17.067478, 0.0], [0.0, 0.0, 26.727986]], "positions": [[5.619509, 3.909338, 7.000454], [6.866901, 5.336048, 8.669982], [5.620565, 3.909739, 10.332381], [5.030808, 0.709872, 7.007656], [6.287578, 2.130336, 8.672857], [5.036497, 0.714904, 10.351246], [4.241433, 12.443257, 7.0], [5.489195, 13.867032, 8.671423], [4.241291, 12.442006, 10.336281], [3.651607, 9.2438, 7.008818], [4.906723, 10.665467, 8.674128], [3.657671, 9.247347, 10.351596], [3.0644, 6.048635, 7.005689], [4.316641, 7.467877, 8.678873], [3.061673, 6.041539, 10.341689], [2.480708, 2.841752, 7.004921], [3.731154, 4.267356, 8.669036], [2.482744, 2.850693, 10.341688], [-0.867245, 16.714119, 7.011235], [3.145694, 1.066379, 8.679835], [-0.867078, 16.714058, 10.354319], [1.684121, 14.582631, 7.006299], [2.935186, 16.002204, 8.679267], [1.682276, 14.574319, 10.341852], [1.102161, 11.375257, 7.005209], [2.354426, 12.80124, 8.668303], [1.103998, 11.384807, 10.338531], [0.512493, 8.180921, 7.009532], [1.765664, 9.598324, 8.6807], [0.5127, 8.179039, 10.355885], [-0.071446, 4.97955, 7.003183], [1.175541, 6.403862, 8.675543], [-0.078186, 4.978119, 10.336284], [8.173984, 1.774594, 7.005363], [0.593117, 3.200223, 8.673334], [8.173116, 1.781542, 10.350064], [4.82313, 15.648876, 7.009081], [0.005327, 0.000456, 8.682567], [4.820467, 15.640138, 10.34936], [-1.450747, 13.514296, 7.002661], [-0.205231, 14.935717, 8.677471], [-1.457318, 13.511873, 10.342205], [6.794516, 10.308813, 7.007119], [-0.786035, 11.737137, 8.672785], [6.795411, 10.316576, 10.346887], [6.202969, 7.116474, 7.006952], [-1.372479, 8.532717, 8.682378], [6.201475, 7.107406, 10.351115], [1.591073, 12.910071, 15.391544], [4.525531, 11.83955, 18.156518], [5.366171, 10.550407, 13.817096], [3.077051, 13.972826, 17.255856], [3.041376, 10.773199, 16.291054], [3.667668, 13.146759, 13.826251], [2.446659, 11.61086, 19.726313], [3.646278, 9.932134, 19.722476], [4.489011, 8.645672, 15.391319], [7.422538, 7.573009, 18.15538], [-0.557698, 6.279313, 13.809768], [5.974133, 9.708124, 17.257178], [5.940981, 6.510196, 16.290008], [6.569639, 8.8746, 13.814927], [5.340997, 7.340806, 19.727986], [6.540687, 5.662301, 19.718895], [-1.378784, 10.777222, 15.390722], [1.560987, 9.706921, 18.155472], [2.402289, 8.412804, 13.821571], [0.111019, 11.842059, 17.25526], [0.074842, 8.641902, 16.290791], [0.706374, 10.987206, 13.846407], [-0.520496, 9.478466, 19.721854], [0.68015, 7.8007, 19.717936], [1.524249, 6.512188, 15.391232], [4.457531, 5.439253, 18.155051], [5.291277, 4.154503, 13.847479], [3.008809, 7.574612, 17.257641], [2.97103, 4.374088, 16.292439], [3.618234, 6.745585, 13.836002], [2.376942, 5.20971, 19.727011], [3.575853, 3.531119, 19.721969], [4.421498, 2.238374, 15.39075], [7.354972, 1.173816, 18.156137], [5.444247, 16.953657, 13.822512], [5.907813, 3.30633, 17.254069], [5.870194, 0.10934, 16.290837], [6.495574, 2.479581, 13.795015], [5.272814, 0.944556, 19.721753], [3.714901, 16.334292, 19.717926], [7.388677, 4.374111, 15.385919], [1.490085, 3.305854, 18.156023], [2.326532, 2.009037, 13.842492], [0.041141, 5.439869, 17.253839], [0.005593, 2.238082, 16.289886], [0.649502, 4.605529, 13.829994], [8.240185, 3.077233, 19.726409], [0.611702, 1.398679, 19.723114], [1.456254, 0.103175, 15.39246], [1.629176, 16.107336, 18.155344], [2.48081, 14.835343, 13.841012], [2.939341, 1.174531, 17.257325], [0.145214, 15.04269, 16.29006], [3.53282, 0.335095, 13.815317], [-0.452376, 15.874805, 19.727821], [0.747236, 14.196229, 19.718599], [4.561484, 15.046457, 15.39311], [-1.336392, 13.972947, 18.155628], [-0.481281, 12.674689, 13.811332], [6.043954, 16.108261, 17.25844], [6.006147, 12.908215, 16.290503], [-2.19144, 15.270689, 13.811643], [5.411873, 13.743597, 19.727336], [6.610743, 12.064843, 19.722126]]}}, "run_times": ["r²SCAN+rVV10 relaxation of a free sheet in VASP, on 10×10 k-points (3 atoms): 314 s on 16 vCPUs (Intel Xeon).", "r²SCAN and HSE06 bands of a free sheet in VASP, on 18×18 k-points (3 atoms): 209 s on 16 vCPUs (Intel Xeon).", "r²SCAN bands of a free sheet with spin–orbit coupling in VASP, on 36×36 k-points (3 atoms): 575 s on 16 vCPUs (AMD EPYC).", "r²SCAN+rVV10 relaxation of a free sheet in VASP, on 9×6 k-points (8 atoms): 1,529 s on 16 vCPUs (AMD EPYC).", "r²SCAN and HSE06 bands of a free sheet in VASP, on 14×10 k-points (8 atoms): 818 s on 60 vCPUs (Intel Xeon).", "r²SCAN bands of a free sheet with spin–orbit coupling in VASP, on 14×10 k-points (8 atoms): 204 s on 60 vCPUs (Intel Xeon).", "r²SCAN+rVV10 search for the stack's spacing in VASP, on 3×2 k-points (112 atoms): 4,010 s on 60 vCPUs (AMD EPYC).", "r²SCAN+rVV10 relaxation of the stack in VASP, on 3×2 k-points (112 atoms): 4,441 s on 60 vCPUs (AMD EPYC).", "r²SCAN+rVV10 energy and dipole of the stack in VASP, on 3×2 k-points (112 atoms): 2,690 s on 60 vCPUs (AMD EPYC).", "r²SCAN+rVV10 energy and dipole of the stack's lower sheet in VASP, on 3×2 k-points (48 atoms): 687 s on 60 vCPUs (AMD EPYC).", "r²SCAN+rVV10 energy and dipole of the stack's upper sheet in VASP, on 3×2 k-points (64 atoms): 1,315 s on 60 vCPUs (AMD EPYC)."]}